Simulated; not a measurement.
{"material": "amorphous SiO₂/largely crystalline HfO₂ with an oxide layer of 75% W and 25% Mo", "family": "dipole layers between amorphous silica and largely crystalline hafnia", "design": {"dopant": "W", "codopant": "Mo", "share": 25}, "added_cations_1e14_per_cm2": {"Mo": 1.81, "W": 5.44}, "method": "Learned potentials made this structure. NEP89 quenched the two films, and PET-MAD relaxed them, and then, with every mass set to 25 u, melted the middle of the stack at 5000 K, held it at 3200 K for 4.5 ps, cooled it to 1400 K in 9 ps and then to 100 K, and relaxed it. r²SCAN at 500 eV (PAW, Γ point, dipole correction) then relaxed it for up to 12 steps, towards 0.12 eV/Å. Atoms tagged 0 stayed where the potentials put them, and those tagged 2 moved as one body. The undoped stacks' and crystalline oxides' values were calculated beforehand in the DFT code, with the same PAW files. A threshold shift is the vacuum step of a blank, which is the same stack with a layer of HfO₂, less this stack's.", "check_against_measurements": "This method missed its check: for six elements, differences between mean shifts were 0.32 V off, where 0.25 was allowed and predicting no change gives 0.44. That supports a large change's direction, and not its size. The other quantities are unchecked. No measured shift was compared for Mo. No measured shift was compared for W.", "limits": "There is no silicon channel, gate metal or fixed charge, and the layer was put at the interface by hand. The potentials have no explicit long-range electrostatics. PET-MAD's energies favour large dipoles more than r²SCAN's do, so it probably exaggerates differences between layers. The slab's free faces can set its gap. The melt's height is fixed by an assumed volume for each oxide, which the added thickness mostly repeats.", "note": "This is one small glass. Its step scatters from glass to glass by 0.6 to 1.2 V, depending on the layer, so only the mean of many is a prediction. A state's shares are as the DFT code divides it among the atoms, and another division would give other shares.", "zero_of_the_shifts": "The blank only adds HfO₂ to HfO₂, which should shift nothing, yet its vacuum step lies 0.26 ± 0.05 V from that of the stack with no layer, for an unknown cause. So the zero of these shifts is unsure by about that much, and those from the blank were mostly more negative than the measured ones. This layer's mean shift is negative from the blank and positive from the stack with no layer, so the calculation doesn't show which way it moves a threshold.", "threshold_shift_of_all_cells_V": {"mean": -0.197, "standard_error": 0.074, "cells": 125, "mean_from_the_stack_with_no_layer": 0.069}, "r2SCAN": {"vacuum_step_hafnia_less_silica_eV": -0.637, "slab_gap_eV": 1.808, "highest_filled_state_shares": {"O": 0.95, "Si": 0.0, "Hf": 0.05, "W": 0.0, "Mo": 0.0}, "lowest_empty_state_shares": {"O": 0.39, "Si": 0.01, "Hf": 0.01, "W": 0.04, "Mo": 0.56}, "threshold_shift_V": -0.715, "largest_force_left_eV_per_angstrom": 0.105, "dopants": {"Mo": {"effective_coordination_number": 3.94, "oxygen_bond_angstrom": 1.801, "share_of_its_oxygens_on_Si": 0.25, "share_of_its_oxygens_on_Hf": 0.12}, "W": {"effective_coordination_number": 4.5, "oxygen_bond_angstrom": 1.829, "share_of_its_oxygens_on_Si": 0.14, "share_of_its_oxygens_on_Hf": 0.54}}, "Si_O_Si_bridges": 44, "oxygens_on_one_Si": 8, "O_O_bonds": 0}, "structure_from_the_learned_potentials": {"cell_angstrom": [10.5, 10.5, 31.0], "elements": "O O O O Si O O Si O Si O Si O O O O O Si Si O O Si Si Si O Si O O O Si O O O Si Si O O O Si O Si O O Si O Si O O Si O O O O O Si O O O O O O Si O Si Si O O O Si O O Si O O Hf O O O O O Hf O Hf Hf O O O Hf Hf O Hf Hf O O Hf Hf O O O O O O O O O Hf O O Hf Hf O O O O O O O Hf O O O Hf Hf Hf O Hf Hf O O O Hf O O O Hf O O O Hf O Hf O Hf O W O W O W O O O W W O Mo O O O O O O O O O O O O W O O Mo O O O O", "tags": "11101010110011101010101001111111010100000111000000000001100111001111000111221212221211212222211111112212122121221211212111211122221221122111212211111111111111111111111111111111", "positions_angstrom": [[2.891, 4.74, 11.501], [7.689, 8.279, 9.807], [9.701, 2.274, 12.186], [5.884, 2.443, 5.682], [0.602, 1.646, 11.649], [0.564, 1.267, 5.597], [7.018, 1.86, 12.138], [8.22, 1.629, 8.482], [8.859, 6.004, 9.534], [3.068, 5.862, 10.341], [4.979, 0.571, 7.447], [3.121, 4.092, 7.864], [6.443, 8.821, 12.089], [0.398, 8.952, 9.978], [0.692, 7.907, 12.361], [8.508, 2.124, 5.442], [9.012, 9.317, 11.777], [9.2, 8.319, 6.059], [1.583, 8.199, 9.187], [8.0, 7.351, 5.453], [5.591, 0.895, 10.073], [5.835, 0.018, 8.7], [7.786, 8.338, 11.407], [1.862, 1.843, 8.959], [3.276, 1.653, 5.813], [4.29, 8.0, 9.17], [8.444, 1.979, 9.992], [3.497, 4.925, 9.138], [10.158, 5.42, 11.943], [4.832, 6.087, 17.054], [7.982, 4.17, 11.309], [1.742, 6.698, 9.861], [7.012, 6.582, 7.73], [8.771, 5.547, 11.087], [3.934, 6.487, 6.352], [3.001, 8.941, 9.465], [9.583, 1.3, 7.679], [5.411, 6.386, 5.657], [4.66, 1.943, 6.632], [0.157, 7.94, 5.41], [6.974, 6.236, 6.129], [0.744, 0.09, 12.078], [3.07, 2.259, 9.973], [8.289, 2.581, 11.462], [1.915, 0.639, 7.867], [9.534, 1.0, 6.075], [1.792, 3.168, 7.996], [2.84, 7.321, 5.492], [8.152, 7.243, 8.69], [7.395, 0.229, 8.294], [2.162, 9.77, 5.606], [4.149, 7.168, 7.793], [7.429, 4.682, 5.81], [3.195, 5.057, 6.577], [1.643, 8.293, 5.989], [4.96, 0.279, 12.573], [4.304, 6.943, 10.43], [9.048, 9.944, 5.808], [7.467, 2.858, 7.724], [8.107, 6.815, 11.896], [4.595, 2.742, 11.883], [5.532, 1.438, 11.607], [4.41, 3.12, 7.721], [1.981, 0.748, 6.222], [3.099, 3.1, 11.393], [0.634, 1.659, 10.007], [5.518, 8.984, 8.972], [1.838, 2.512, 12.227], [7.337, 3.072, 6.116], [9.196, 7.953, 7.662], [1.437, 8.235, 7.586], [0.114, 9.217, 11.557], [5.13, 5.353, 20.966], [2.139, 1.406, 18.49], [2.182, 0.503, 25.162], [0.43, 6.901, 25.587], [2.692, 0.695, 14.214], [2.186, 9.749, 23.578], [7.484, 8.89, 21.925], [5.683, 9.757, 23.575], [9.181, 0.504, 25.16], [5.682, 7.23, 23.775], [9.431, 9.649, 21.419], [5.682, 0.506, 25.159], [2.501, 6.348, 20.31], [0.658, 3.642, 17.155], [5.682, 1.98, 23.769], [5.57, 3.237, 21.085], [7.433, 8.343, 24.058], [7.433, 4.461, 25.532], [5.682, 5.756, 25.163], [0.434, 3.089, 24.06], [3.934, 4.46, 25.535], [0.457, 3.257, 21.948], [0.186, 7.055, 19.828], [9.153, 4.377, 21.459], [4.291, 2.921, 19.278], [0.806, 10.159, 19.9], [7.942, 6.091, 20.931], [1.752, 3.642, 19.737], [0.432, 4.459, 25.532], [9.183, 7.225, 23.766], [0.387, 0.581, 22.045], [7.435, 6.903, 25.585], [4.611, 0.623, 17.856], [7.433, 3.093, 24.058], [2.182, 7.222, 23.772], [9.568, 3.207, 19.863], [3.931, 8.341, 24.062], [0.998, 9.971, 17.902], [7.433, 9.711, 25.533], [0.431, 9.708, 25.529], [0.21, 5.702, 21.368], [2.182, 1.972, 23.771], [1.519, 8.056, 18.592], [3.906, 8.773, 21.946], [3.93, 6.902, 25.59], [3.469, 7.737, 19.246], [9.184, 1.975, 23.771], [8.022, 4.383, 16.603], [3.777, 3.462, 21.946], [2.107, 9.888, 21.535], [3.932, 3.092, 24.06], [2.502, 3.459, 17.817], [2.588, 1.255, 20.933], [0.574, 1.745, 20.369], [2.182, 5.752, 25.164], [5.682, 4.508, 23.577], [3.932, 1.652, 25.586], [3.934, 9.71, 25.535], [2.085, 4.648, 21.412], [7.431, 1.654, 25.584], [9.18, 9.752, 23.575], [3.473, 9.686, 19.721], [5.743, 9.474, 21.23], [9.183, 4.502, 23.574], [0.432, 1.65, 25.59], [9.306, 8.408, 19.811], [9.445, 3.901, 18.009], [5.226, 1.072, 20.835], [9.182, 5.755, 25.158], [9.485, 8.026, 14.269], [0.433, 8.338, 24.058], [2.185, 4.501, 23.579], [6.449, 5.947, 19.934], [9.967, 0.838, 18.052], [8.129, 0.552, 18.616], [5.207, 0.132, 15.159], [3.911, 1.124, 19.378], [7.004, 8.781, 14.707], [4.323, 8.279, 13.881], [8.237, 7.226, 16.514], [3.526, 0.693, 15.69], [5.581, 9.395, 13.701], [0.862, 5.995, 14.456], [10.248, 6.652, 13.407], [7.435, 3.249, 21.942], [8.452, 5.681, 14.231], [8.997, 0.235, 14.657], [6.779, 4.166, 19.607], [9.764, 5.687, 18.693], [2.543, 9.986, 16.611], [5.526, 7.699, 20.016], [6.82, 10.15, 19.51], [8.946, 0.797, 20.348], [4.14, 7.489, 17.415], [0.577, 8.416, 21.846], [7.852, 10.026, 17.052], [7.536, 5.857, 15.738], [10.26, 9.139, 16.523], [3.733, 4.96, 17.33], [8.746, 9.348, 15.556], [7.645, 2.157, 18.173], [5.656, 5.956, 15.607], [3.316, 2.4, 16.243], [6.179, 6.053, 18.035]]}, "structure_after_r2SCAN": {"cell_angstrom": [10.5, 10.5, 31.0], "elements": "O O O O Si O O Si O Si O Si O O O O O Si Si O O Si Si Si O Si O O O Si O O O Si Si O O O Si O Si O O Si O Si O O Si O O O O O Si O O O O O O Si O Si Si O O O Si O O Si O O Hf O O O O O Hf O Hf Hf O O O Hf Hf O Hf Hf O O Hf Hf O O O O O O O O O Hf O O Hf Hf O O O O O O O Hf O O O Hf Hf Hf O Hf Hf O O O Hf O O O Hf O O O Hf O Hf O Hf O W O W O W O O O W W O Mo O O O O O O O O O O O O W O O Mo O O O O", "tags": "11101010110011101010101001111111010100000111000000000001100111001111000111221212221211212222211111112212122121221211212111211122221221122111212211111111111111111111111111111111", "positions_angstrom": [[2.952, 4.728, 11.498], [7.68, 8.25, 9.84], [9.721, 2.259, 12.183], [5.884, 2.443, 5.682], [0.626, 1.638, 11.654], [0.564, 1.267, 5.597], [7.052, 1.864, 12.137], [8.22, 1.629, 8.482], [8.883, 6.013, 9.538], [3.103, 5.858, 10.343], [4.979, 0.571, 7.447], [3.121, 4.092, 7.864], [6.517, 8.784, 12.195], [0.426, 8.958, 9.98], [0.72, 7.914, 12.369], [8.508, 2.124, 5.442], [9.05, 9.327, 11.78], [9.2, 8.319, 6.059], [1.607, 8.2, 9.187], [8.0, 7.351, 5.453], [5.591, 0.838, 10.114], [5.835, 0.018, 8.7], [7.828, 8.329, 11.441], [1.862, 1.843, 8.959], [3.276, 1.653, 5.813], [4.31, 7.998, 9.165], [8.454, 1.997, 9.984], [3.504, 4.924, 9.13], [10.224, 5.412, 11.938], [5.082, 5.983, 17.345], [8.027, 4.182, 11.324], [1.776, 6.703, 9.868], [7.012, 6.582, 7.73], [8.831, 5.554, 11.096], [3.934, 6.487, 6.352], [3.025, 8.945, 9.462], [9.583, 1.3, 7.679], [5.411, 6.386, 5.657], [4.66, 1.943, 6.632], [0.157, 7.94, 5.41], [6.974, 6.236, 6.129], [0.795, 0.086, 12.089], [3.077, 2.256, 9.967], [8.315, 2.589, 11.459], [1.915, 0.639, 7.867], [9.534, 1.0, 6.075], [1.792, 3.168, 7.996], [2.84, 7.321, 5.492], [8.152, 7.243, 8.69], [7.395, 0.229, 8.294], [2.162, 9.77, 5.606], [4.149, 7.168, 7.793], [7.429, 4.682, 5.81], [3.195, 5.057, 6.577], [1.643, 8.293, 5.989], [5.078, 0.261, 12.699], [4.339, 6.939, 10.42], [9.048, 9.944, 5.808], [7.467, 2.858, 7.724], [8.198, 6.817, 11.934], [4.605, 2.682, 11.895], [5.566, 1.389, 11.655], [4.41, 3.12, 7.721], [1.981, 0.748, 6.222], [3.126, 3.082, 11.396], [0.645, 1.656, 10.012], [5.537, 8.975, 8.937], [1.858, 2.511, 12.227], [7.337, 3.072, 6.116], [9.196, 7.953, 7.662], [1.437, 8.235, 7.586], [0.151, 9.218, 11.562], [5.341, 5.219, 21.26], [2.32, 1.294, 18.759], [2.346, 0.376, 25.444], [0.594, 6.775, 25.869], [2.807, 0.771, 14.426], [2.35, 9.623, 23.86], [7.651, 8.785, 22.185], [5.847, 9.63, 23.857], [9.345, 0.377, 25.442], [5.846, 7.103, 24.058], [9.592, 9.547, 21.687], [5.846, 0.38, 25.441], [2.695, 6.226, 20.604], [0.885, 3.569, 17.464], [5.846, 1.853, 24.051], [5.742, 3.108, 21.376], [7.597, 8.217, 24.34], [7.597, 4.335, 25.814], [5.846, 5.63, 25.445], [0.598, 2.962, 24.342], [4.098, 4.334, 25.817], [0.623, 3.128, 22.223], [0.384, 6.966, 20.125], [9.331, 4.234, 21.744], [4.488, 2.782, 19.566], [1.019, 10.054, 20.152], [8.149, 5.964, 21.218], [1.957, 3.513, 20.04], [0.596, 4.332, 25.814], [9.347, 7.098, 24.048], [0.563, 0.462, 22.304], [7.599, 6.777, 25.867], [4.753, 0.536, 18.076], [7.597, 2.967, 24.34], [2.346, 7.096, 24.054], [9.772, 3.12, 20.098], [4.095, 8.215, 24.344], [1.197, 9.843, 18.156], [7.597, 9.585, 25.815], [0.595, 9.582, 25.811], [0.38, 5.567, 21.618], [2.346, 1.846, 24.053], [1.722, 7.938, 18.854], [4.074, 8.657, 22.22], [4.094, 6.775, 25.872], [3.67, 7.593, 19.514], [9.348, 1.849, 24.053], [8.322, 4.321, 16.75], [3.952, 3.33, 22.224], [2.282, 9.768, 21.818], [4.096, 2.966, 24.342], [2.723, 3.366, 18.133], [2.789, 1.124, 21.194], [0.768, 1.637, 20.636], [2.346, 5.626, 25.446], [5.846, 4.381, 23.859], [4.096, 1.526, 25.868], [4.098, 9.584, 25.818], [2.257, 4.536, 21.706], [7.595, 1.527, 25.866], [9.344, 9.626, 23.857], [3.698, 9.551, 19.975], [5.909, 9.338, 21.49], [9.347, 4.375, 23.856], [0.596, 1.524, 25.872], [9.505, 8.322, 20.063], [9.661, 3.859, 18.267], [5.421, 0.932, 21.095], [9.346, 5.628, 25.44], [9.612, 7.965, 14.39], [0.597, 8.212, 24.34], [2.349, 4.374, 23.861], [6.657, 5.806, 20.214], [10.139, 0.644, 18.273], [8.31, 0.41, 18.85], [5.319, 0.115, 15.297], [4.098, 0.982, 19.635], [7.159, 8.806, 14.828], [4.484, 8.244, 14.04], [8.42, 7.143, 16.604], [3.656, 0.668, 15.89], [5.723, 9.376, 13.845], [1.013, 5.977, 14.399], [10.332, 6.628, 13.429], [7.605, 3.118, 22.219], [8.587, 5.622, 14.301], [9.258, 0.176, 14.88], [6.97, 4.036, 19.87], [9.973, 5.636, 18.924], [2.672, 9.933, 16.775], [5.701, 7.555, 20.31], [7.002, 10.005, 19.731], [9.14, 0.685, 20.575], [4.375, 7.384, 17.69], [0.741, 8.3, 22.1], [8.038, 9.918, 17.227], [7.744, 5.748, 15.863], [10.457, 9.041, 16.705], [3.986, 4.863, 17.688], [8.957, 9.274, 15.745], [7.813, 2.012, 18.419], [5.861, 5.833, 15.873], [3.507, 2.354, 16.517], [6.429, 5.958, 18.313]]}, "run_times": ["melt and quench of 2 cells with the learned potential PET-MAD, 64 runs (176 atoms): 2,081 to 5,469 s each on 4 vCPUs (AMD EPYC, Intel Xeon).", "r²SCAN relaxation, 127 runs (176 atoms): 154 to 815 s each on 16 vCPUs (AMD EPYC, Intel Xeon).", "HSE06 single point, 4 runs (176 atoms): 682 to 804 s each on 16 vCPUs (AMD EPYC, Intel Xeon)."]}